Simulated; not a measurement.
{"formula": "GdSiBO5", "space_group": "P3_1", "property": "orbital make-up of the electronic states", "method": {"name": "r²SCAN, with Löwdin's projections of the states", "program": "our DFT code", "known_error": "In our tests on 61 crystals, our DFT code and VASP agreed within 0.05 eV on a centre and 1 point on a share nine times in ten, but another choice of orbitals often changes a share by 10 to 60% of itself, and typically moves a centre by 0.1 eV, or by 0.3 for an early metal's d and 0.7 for a metal's p."}, "notes": ["Our DFT code projects the states on free atoms' orbitals, made orthogonal by Löwdin's method, and our own script averages over energy, so counts and shares are approximate.", "A shell's centre is the mean energy of the middle 80% of its filled states, over all its element's atoms, and its marks are the means around their 10% and 90% points. Its count includes its share of the bonds, so a formally empty shell has one too.", "What a shell has below the lowest energy that is counted, as in the 2s bands of N, O and F, is left out, so its count can be short.", "r²SCAN puts Gd's filled 4f states about 3 eV too high, and its empty ones too low.", "Energies are from the valence-band top, and states are counted down to −12 eV. A shell may have gaps between its marks, so its centre is a mean and needn't be a level. Weight in a distant band can pull a mark far out, and the centre too.", "The shares of the highest filled and the lowest empty state are means over any states that are degenerate with them. Those within 0.3 eV can differ, since a flatter band nearby can outweigh that state.", "The rest of the states lies in shells that aren't named, such as most elements' outer s, or in no orbital, as between the atoms. Most metals' empty p shells aren't projected on, so their neighbours' counts and shares take in part of that weight.", "The d shell of Gd is wide enough to take in part of the neighbours' states, so its weight in the filled states can be too high.", "These states are calculated without spin–orbit coupling, which would split Gd 4f.", "The remaining notes are on the crystal's structure and ground state.", "The gap in r²SCAN is typically 20 to 30% too narrow, by our tests.", "r²SCAN can choose the wrong magnetic order, or give one to a crystal that really has none."], "caution": "The crystal's structure or ground state is in some doubt; see the notes after the results.", "structure": {"cell": {"a": 6.729, "c": 6.564}, "sites": [["Gd", "3a", 0.0008, 0.4196, 0], ["Si", "3a", 0.0014, 0.4234, 0.4976], ["B", "3a", 0.1177, 0.1003, 0.3653], ["O", "3a", 0.0725, 0.015, 0.5708], ["O", "3a", 0.141, 0.3348, 0.3488], ["O", "3a", 0.1493, 0.6102, 0.668], ["O", "3a", 0.3561, 0.1588, 0.3082], ["O", "3a", 0.5214, 0.3842, 0.6645]], "relaxed_in": "r²SCAN", "starting_structure": "a calculated one from the Open Quantum Materials Database"}, "values": {"filled_shells": {"Gd 5d": {"electrons_per_atom": 1.1, "centre_eV": -3.14, "lower_mark_eV": -5.8, "upper_mark_eV": -1.3}, "Gd 4f": {"electrons_per_atom": 7.1, "centre_eV": -2.78, "lower_mark_eV": -3.1, "upper_mark_eV": -2.3}, "Si 3p": {"electrons_per_atom": 0.9, "centre_eV": -4.41, "lower_mark_eV": -7.2, "upper_mark_eV": -2.0}, "B 2p": {"electrons_per_atom": 1.0, "centre_eV": -6.03, "lower_mark_eV": -7.9, "upper_mark_eV": -3.1}, "O 2p": {"electrons_per_atom": 5.0, "centre_eV": -3.04, "lower_mark_eV": -6.8, "upper_mark_eV": -0.9}}, "shares_within_0.3_eV_of_the_valence_band_top_percent": {"O 2p": 96, "B 2p": 1, "Gd 5d": 1, "the rest": 2}, "shares_within_0.3_eV_of_the_conduction_band_bottom_percent": {"Gd 4f": 98, "O 2p": 1, "the rest": 1}, "shares_of_the_highest_filled_state_percent": {"O 2p": 97, "Gd 5d": 1, "the rest": 1}, "shares_of_the_lowest_empty_state_percent": {"Gd 4f": 98, "Gd 5d": 1, "the rest": 1}, "other_spins_edge_below_the_valence_band_top_eV": 0.01, "other_spins_edge_above_the_conduction_band_bottom_eV": 1.6, "top_and_bottom_have_opposite_spins": true}, "ground_state": {"method": "r²SCAN", "program": "our DFT code", "energy_above_hull_meV_per_atom": 1, "magnetic_order": "ferromagnetic", "kind_of_order_is_decided_in_this_method": false}, "notes_on_the_results": {"notes": ["The remaining notes are on the crystal's structure and ground state.", "Learned potentials relaxed some other structures of this formula and put them higher, and DFT didn't calculate them, so one may still be lower.", "The magnetic order is undecided, since the lowest states are too close to rank with confidence."]}, "run_times": {"this_property": ["Our DFT code, r²SCAN single point with density of states (24 atoms, 100 k-points, 900-point k-mesh for the density of states, spin-polarised): 3.0 min on 16 vCPUs (Intel Xeon)."]}}